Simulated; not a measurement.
{"formula": "ScAg6Zn5", "space_group": "Cmmm", "property": "plasma frequency and Fermi velocity", "method": {"name": "r²SCAN", "program": "The DFT code and BoltzTraP2 26.3.1", "known_error": "In our tests on 28 metals, its plasma frequencies missed the measured ones by 13% in the median and were mostly too high, most of all in the magnets Fe and FeSn, at 1.7 and 2.6 times the measured."}, "notes": ["BoltzTraP2 interpolated the bands from 430 irreducible k-points. The sums over the Fermi surface are at 300 K, without spin–orbit coupling. The plasma frequency is Drude's, unscreened. All electrons are taken to have one mean free path λ, which isn't calculated. Correlations that make electrons heavier are left out."], "structure": {"cell": {"a": 4.32, "b": 12.766, "c": 7.051}, "sites": [["Sc", "2a", 0, 0, 0], ["Ag", "4l", 0, 0.5, 0.2605], ["Ag", "8n", 0, 0.1702, 0.2624], ["Zn", "2d", 0, 0, 0.5], ["Zn", "4i", 0, 0.331, 0], ["Zn", "4j", 0, 0.3381, 0.5]], "relaxed_in": "r²SCAN", "starting_structure": "a calculated one from the Alexandria database"}, "values": {"plasma_frequency_eV": 5.03, "rms_fermi_velocity_1e5_m_per_s": 7.05, "resistivity_times_mean_free_path_1e-16_ohm_m2": 14.6, "lowest_plasma_frequency_eV": 4.48, "highest_plasma_frequency_eV": 5.79, "resistivity_times_mean_free_path_along_best_axis_1e-16_ohm_m2": 11.9, "resistivity_times_mean_free_path_along_worst_axis_1e-16_ohm_m2": 17.7}, "ground_state": {"method": "r²SCAN", "program": "dft", "energy_above_hull_meV_per_atom": 70, "magnetic_order": "none"}, "notes_on_the_results": {"notes": ["The plasma frequency is 5.79 eV along a, 4.73 along b and 4.48 along c, with a root mean square of 5.03. On their own k-mesh, these sums have 0.32 states per eV and atom at the Fermi level.", "The resistivity times λ is 11.9 × 10⁻¹⁶ Ω m² along a, 15.5 along b and 17.7 along c, with a harmonic mean of 14.6.", "The remaining notes are on the crystal's structure and ground state.", "The crystal's relaxation began in space group P2/m with 12 atoms in the primitive cell, and ended within 0.03 Å of the higher symmetry of space group Cmmm."]}, "run_times": {"this_property": ["r²SCAN single point with band energies, 5 runs (12 atoms, 216 k-points): from 8 s (bands at 83 k-points) to 29 s (bands at 320 k-points) on 16 vCPUs, summing to 82 s.", "BoltzTraP2, band interpolation and Boltzmann transport, 3 runs (12 atoms, 7 bands): from 8 s (83 irreducible k-points) to 12 s (192 irreducible k-points) on 4 vCPUs (Intel Xeon), summing to 31 s.", "Together these used 24 vCPU-minutes."]}}